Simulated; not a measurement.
{"material": "amorphous Ge₃₆As₂₀Se₂₅Te₁₉", "family": "selector and phase-change alloys", "design": {"base": "Ge", "second": "As", "second_percent": 20, "third": "Se", "third_percent": 25, "fourth": "Te", "fourth_percent": 19}, "nominal_atomic_percent": {"As": 20.0, "Ge": 36.0, "Se": 25.0, "Te": 19.0}, "method": "One cell of this glass, which learned potentials quenched from the melt and DFT then relaxed. One cell's values scatter about the glass's. The melts were cooled under a load, which was chosen to bring six trial glasses near their measured densities. So fast a quench leaves more disorder than a real glass has, and the composition may really crystallise or unmix. VASP then calculated the cells in r²SCAN+rVV10 at one k-point, without spin. A cell counts as relaxed if no force is over 0.15 eV/Å. A learned potential proposes how the ions follow a strain or a field, and directions in which it slides are pinned. That can leave one cell's modulus a fifth too high. The moduli are Voigt's averages, an upper bound. Neighbours are counted within 0.4 Å of the sum of their covalent radii but not across four-membered rings, and their means are over the atoms. The mean bond length averages each kind of bond's median. The formation energy is from the elements' crystals and molecules, whose runs had their own cutoff and k-meshes, with no correction. The electrons' responses are plain r²SCAN's. The spectrum is of independent electrons on a finer mesh, with the empty bands raised by HSE06's shift. Tauc's line is fitted where α is 100,000 to 400,000 per cm. The index is at 1550 nm, from that spectrum alone. The index leaves out the defects' absorption, below the Tauc gap or under 0.25 eV in r²SCAN. A nearly gapless cell's index can be a fifth from the others'.", "check_against_measurements": {"summary": "Against measurements on chalcogenide films and glasses, this method's mean error, and its root-mean-square error in a change, were: density 3% low and 4% (32 cases, and 1 with no value); Young's modulus 14% low and 20% (32 cases); index 7% high and 11% (18 cases); dielectric constant κ 4% high and 24% (8 cases, and 2 with no value); Tauc gap 22% low and 29% (27 cases). Over amorphous materials of all sorts, they were 1% high and 2% for 50 bond lengths, and 1% high and 13% for 53 coordination numbers. Between like materials the Tauc gap did no better than predicting no change. There were too few cases to judge dielectric constant κ. No formation energy or thermal conductivity was compared.", "properties": {"density": {"bar": "met", "least_change_taken_as_resolved": "10%"}, "Young's modulus": {"bar": "missed, with an error in a change of 20%, against a bar of 13% and 44% for predicting no change", "least_change_taken_as_resolved": "22%"}, "refractive index": {"bar": "missed, with an error in a change of 11%, against a bar of 3.5% and 22% for predicting no change", "least_change_taken_as_resolved": "13%"}, "mean bond length": {"bar": "missed, with an error in a change of 2.7% among films, against a bar of 2% and 22% for predicting no change", "least_change_taken_as_resolved": "4%"}, "mean coordination number": {"bar": "missed, with an error in a change of 13% (15% among films), against a bar of 10% and 69% for predicting no change", "least_change_taken_as_resolved": "17%"}}, "failed": {"Tauc gap, between like materials": "an error in a change of 29%, against a bar of 9% and 24% for predicting no change"}}, "atoms_in_the_cell": {"As": 20, "Ge": 36, "Se": 25, "Te": 19}, "density_g_per_cm3": 4.87, "youngs_modulus_gpa": 26.173, "mean_coordination": 2.92, "mean_bond_length_angstrom": 2.514, "formation_energy_ev_per_atom": -0.021, "bulk_modulus_gpa": 18.248, "shear_modulus_gpa": 10.378, "failures": [], "structure_from_the_learned_potential": {"cubic_cell_side_angstrom": 14.143, "positions_angstrom": {"As": [[1.252, 7.354, 3.86], [8.611, 10.062, 12.496], [7.389, 13.253, 7.422], [5.808, 11.338, 7.738], [0.486, 6.605, 1.675], [13.872, 13.476, 5.594], [9.385, 12.207, 6.29], [13.58, 8.727, 12.905], [5.619, 4.692, 8.82], [2.561, 5.66, 2.573], [9.336, 3.166, 9.953], [9.527, 5.192, 11.479], [6.972, 9.923, 9.365], [7.063, 11.489, 11.198], [6.031, 6.247, 10.697], [11.851, 12.069, 11.0], [0.215, 0.022, 12.459], [12.052, 0.861, 4.946], [8.333, 6.978, 10.332], [12.749, 12.529, 8.715]], "Ge": [[4.986, 1.257, 1.723], [0.855, 6.401, 8.048], [0.781, 0.35, 3.571], [1.15, 1.724, 10.907], [7.781, 3.942, 12.729], [10.089, 6.527, 3.34], [2.098, 0.271, 14.005], [13.125, 2.199, 2.781], [5.638, 4.451, 13.981], [10.511, 9.984, 10.881], [4.152, 13.021, 13.505], [13.808, 10.681, 11.398], [6.657, 0.683, 3.6], [4.278, 1.145, 6.41], [4.639, 11.503, 11.55], [4.305, 11.478, 1.272], [11.176, 2.553, 13.564], [12.427, 10.222, 7.994], [5.059, 8.418, 9.921], [4.181, 7.387, 1.772], [3.467, 3.639, 12.961], [13.241, 11.411, 4.32], [12.836, 4.886, 2.165], [10.105, 13.627, 4.38], [3.986, 12.286, 3.689], [12.146, 12.084, 0.66], [0.252, 4.042, 11.387], [0.945, 10.031, 3.089], [0.227, 5.823, 5.547], [5.151, 6.457, 7.22], [3.254, 3.517, 6.246], [10.677, 13.538, 7.906], [7.679, 12.568, 1.328], [9.198, 6.288, 8.024], [7.356, 7.48, 4.183], [14.026, 3.11, 7.629]], "Se": [[10.953, 6.187, 1.202], [9.017, 2.911, 0.347], [7.343, 2.335, 11.019], [6.404, 10.511, 0.818], [7.749, 4.3, 7.825], [2.113, 2.595, 0.579], [5.703, 6.833, 0.013], [0.579, 1.027, 8.757], [10.22, 9.497, 8.569], [9.262, 8.744, 3.548], [4.382, 5.416, 5.261], [5.716, 3.592, 2.021], [3.642, 9.318, 11.599], [5.239, 8.412, 3.696], [12.563, 9.537, 5.742], [8.987, 1.092, 3.114], [12.145, 0.969, 0.916], [11.631, 8.011, 11.719], [3.233, 0.51, 4.047], [8.068, 5.295, 3.688], [2.17, 4.275, 8.288], [11.081, 11.835, 3.03], [6.297, 2.117, 5.452], [1.438, 12.273, 11.627], [3.64, 8.101, 8.013]], "Te": [[7.317, 7.923, 6.784], [12.81, 4.624, 13.415], [9.604, 12.275, 13.543], [1.161, 3.486, 4.611], [6.393, 0.203, 13.668], [6.459, 12.326, 4.497], [0.394, 9.37, 9.274], [11.834, 5.275, 4.927], [3.756, 1.856, 11.078], [12.558, 9.457, 1.059], [4.135, 12.696, 9.251], [11.309, 1.632, 11.19], [12.937, 4.997, 9.415], [8.829, 13.531, 9.689], [11.002, 1.873, 7.129], [0.971, 12.667, 1.678], [2.727, 9.427, 0.862], [2.161, 5.709, 12.049], [2.548, 10.863, 5.226]]}}, "structure_relaxed_by_dft": {"cubic_cell_side_angstrom": 14.264, "positions_angstrom": {"As": [[1.438, 7.145, 3.731], [8.621, 10.136, 12.482], [7.394, 13.41, 7.5], [5.732, 11.5, 7.801], [0.887, 6.681, 1.395], [13.927, 13.612, 5.66], [9.344, 12.306, 6.336], [13.644, 8.915, 12.976], [5.606, 4.771, 8.955], [2.836, 5.542, 2.415], [9.389, 3.18, 10.042], [9.535, 5.224, 11.54], [6.925, 10.077, 9.402], [7.057, 11.635, 11.246], [6.086, 6.344, 10.807], [11.929, 12.149, 10.981], [0.126, 0.066, 12.613], [12.102, 0.85, 4.977], [8.369, 7.046, 10.377], [12.826, 12.605, 8.712]], "Ge": [[4.988, 1.317, 1.779], [0.872, 6.392, 7.916], [0.754, 0.488, 3.676], [1.039, 1.758, 11.02], [7.789, 3.998, 12.799], [10.464, 6.335, 3.633], [2.016, 0.296, 14.174], [13.204, 2.516, 2.989], [5.665, 4.535, 14.038], [10.543, 10.103, 10.863], [4.073, 13.149, 13.659], [13.898, 10.793, 11.397], [6.722, 0.696, 3.571], [4.482, 1.133, 6.477], [4.651, 11.608, 11.724], [4.263, 11.6, 1.344], [11.2, 2.707, 13.698], [12.554, 10.292, 7.971], [5.067, 8.538, 10.082], [4.324, 7.419, 1.795], [3.505, 3.669, 13.019], [13.384, 11.612, 4.266], [13.44, 4.888, 1.663], [10.159, 13.72, 4.437], [3.992, 12.359, 3.755], [12.148, 12.373, 0.734], [0.218, 4.118, 11.453], [0.944, 9.769, 3.442], [0.308, 5.647, 5.432], [5.149, 6.539, 7.347], [3.391, 3.527, 6.371], [10.703, 13.598, 7.938], [7.686, 12.667, 1.281], [9.168, 6.305, 8.062], [7.585, 7.323, 4.233], [14.171, 3.151, 7.62]], "Se": [[11.458, 6.353, 1.523], [9.084, 3.15, 0.395], [7.434, 2.28, 11.166], [6.361, 10.622, 0.814], [7.708, 4.314, 7.958], [2.168, 2.653, 0.524], [5.694, 6.943, 14.168], [0.395, 1.081, 8.879], [10.361, 9.504, 8.551], [9.537, 8.555, 3.72], [4.345, 5.533, 5.387], [5.83, 3.668, 1.962], [3.695, 9.395, 11.842], [5.499, 8.34, 3.705], [12.763, 9.661, 5.698], [9.061, 1.023, 3.061], [12.341, 1.329, 1.005], [11.631, 8.195, 11.881], [3.255, 0.401, 4.172], [8.365, 5.138, 3.823], [2.17, 4.295, 8.356], [11.148, 11.9, 3.103], [6.334, 2.224, 5.356], [1.351, 12.415, 11.794], [3.633, 8.167, 8.18]], "Te": [[7.35, 7.942, 6.804], [12.736, 4.847, 13.321], [9.634, 12.301, 13.605], [1.41, 3.335, 4.621], [6.306, 0.244, 13.809], [6.507, 12.471, 4.49], [0.344, 9.368, 9.317], [11.948, 5.334, 5.53], [3.669, 1.87, 11.138], [12.756, 9.759, 1.002], [4.007, 12.711, 9.388], [11.327, 1.701, 11.346], [13.075, 4.999, 9.394], [8.871, 13.661, 9.749], [11.044, 1.802, 7.147], [0.945, 12.902, 1.725], [2.661, 9.502, 1.157], [2.16, 5.745, 12.125], [2.661, 10.806, 5.297]]}}, "run_times": ["melt and quench on a learned NEP in LAMMPS, and an anneal on PET-MAD-S 1.6, 6 runs (100 atoms): 931 to 1,158 s each on 4 vCPUs (AMD EPYC).", "r²SCAN+rVV10 relaxation in VASP, 6 runs (100 atoms): 405 to 1,024 s each on 16 vCPUs (AMD EPYC, Intel Xeon).", "r²SCAN response to a field in VASP, 4 runs (100 atoms): 1,106 to 2,224 s each on 16 vCPUs (AMD EPYC, Intel Xeon).", "r²SCAN+rVV10 force constants in VASP, 4 runs (100 atoms): 644 to 873 s each on 16 vCPUs (AMD EPYC).", "r²SCAN+rVV10 elastic constants in VASP, 6 runs (100 atoms): 585 to 932 s each on 16 vCPUs (AMD EPYC, Intel Xeon).", "HSE06 levels in VASP, 4 runs (100 atoms): 173 to 251 s each on 16 vCPUs (AMD EPYC).", "r²SCAN optical spectrum in VASP, 4 runs (100 atoms): 419 to 766 s each on 16 vCPUs (AMD EPYC)."]}